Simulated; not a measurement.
{"formula": "Rb3Y2CrSe6", "space_group": "C2/m", "property": "electric field gradients and quadrupole couplings", "method": {"name": "r²SCAN+rVV10", "program": "dft", "known_error": "In our tests on 74 crystals, none a known magnet or with a U, 83 quadrupole couplings lay typically 10% from the measured ones, but small ones can be far off, and in four salts with nearly degenerate d orbitals Fe's Mössbauer splittings were mostly 1.6 to 3 times too large."}, "notes": ["The gradients are for atoms at rest. Vzz is the tensor's principal value of largest size. A coupling is the size of eQVzz/h, for the isotope's tabulated quadrupole moment Q (Stone, IAEA, INDC(NDS)-0833, 2021). A site's number counts its element's sites in the structure's order.", "The gradients are those of the magnetic state, whose order, uneven filling of the orbitals or slight distortion can give a site a gradient or an asymmetry that the structure's symmetry forbids. Where it makes a site's atoms differ, the largest is given. An NQR line leaves out the hyperfine field of that order, which would split it.", "The remaining notes are on the crystal's structure and ground state.", "Without a U, the gap in r²SCAN+rVV10 of a compound with moments on an open d shell can be several times too narrow.", "r²SCAN+rVV10 can choose the wrong magnetic order, or give one to a crystal that really has none."], "caution": "The crystal's structure or ground state is in some doubt; see the notes after the results.", "structure": {"cell": {"a": 7.062, "b": 12.237, "c": 8.209, "beta": 106.76}, "sites": [["Rb", "2a", 0, 0, 0], ["Rb", "4g", 0, 0.3263, 0], ["Y", "4h", 0, 0.166, 0.5], ["Cr", "2d", 0, 0.5, 0.5], ["Se", "4i", 0.2553, 0, 0.692], ["Se", "8j", 0.2175, 0.3454, 0.6889]], "relaxed_in": "r²SCAN+rVV10", "starting_structure": "a calculated one from the Alexandria database"}, "values": {"sites": {"Rb1": {"Vzz_1e21_V_per_m2": -7.66, "asymmetry": 0.08, "Vzz_axis": "at 37° to its shortest bond (to Se)", "isotope": "87Rb", "quadrupole_coupling_size_MHz": 24.7, "highest_NQR_line_MHz": 12.4}, "Rb2": {"Vzz_1e21_V_per_m2": -7.03, "asymmetry": 0.05, "Vzz_axis": "at 36° to its shortest bond (to Se)", "isotope": "87Rb", "quadrupole_coupling_size_MHz": 22.7, "highest_NQR_line_MHz": 11.4}, "Y": {"Vzz_1e21_V_per_m2": 2.51, "asymmetry": 0.06}, "Cr": {"Vzz_1e21_V_per_m2": -0.4, "asymmetry": 0.78, "isotope": "53Cr", "quadrupole_coupling_size_MHz": 1.45, "highest_NQR_line_MHz": 0.797}, "Se1": {"Vzz_1e21_V_per_m2": 12.0, "asymmetry": 0.04}, "Se2": {"Vzz_1e21_V_per_m2": 11.9, "asymmetry": 0.07}}}, "ground_state": {"method": "r²SCAN+rVV10", "program": "dft", "energy_above_hull_meV_per_atom": 43, "magnetic_order": "ferromagnetic", "kind_of_order_is_decided_in_this_method": false}, "notes_on_the_results": {"notes": ["The remaining notes are on the crystal's structure and ground state.", "The magnetic order is undecided, since the lowest states are too close to rank with confidence.", "The gap depends on the order: in r²SCAN+rVV10 and on the same k-points, another state, with opposed spins and no net moment, has a gap that is 0.07 eV wider."]}, "run_times": {"this_property": ["r²SCAN+rVV10 single point with electric field gradients (12 atoms, 108 k-points, spin-polarised): 51 s on 16 vCPUs (Intel Xeon)."]}}